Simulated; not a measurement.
{"formula": "Bi3TiO7", "space_group": "C222_1", "property": "effective masses", "method": {"name": "HSE06 without spin–orbit coupling or phonons, as the bare bands' conductivity masses, averaged over each edge's carriers at 300 K", "program": "dft"}, "notes": ["Spin–orbit coupling on its heavy atoms can change the masses markedly.", "Coordinates of k are in the reciprocal axes of the conventional cell.", "The remaining notes are on the crystal's structure and ground state.", "Without a U, r²SCAN can turn an insulating oxide or halide with moments into a metal.", "r²SCAN can give a metal moments that are too large, or that the real one lacks, and can choose the wrong order."], "caution": "Some of these results are doubtful; see the notes after them.", "values": {"electron_mass_mₑ": 0.48, "electron_mass_in_the_lightest_direction_mₑ": 0.22, "electron_mass_in_the_heaviest_direction_mₑ": 2.3, "electron_density_of_states_mass_mₑ": 0.73, "effective_density_of_conduction_states_at_300_K_per_cm3": 1.6e+19, "hole_mass_mₑ": 0.58, "hole_mass_in_the_lightest_direction_mₑ": 0.3, "hole_mass_in_the_heaviest_direction_mₑ": 1.4, "hole_density_of_states_mass_mₑ": 0.42, "effective_density_of_valence_states_at_300_K_per_cm3": 6.9e+18}, "structure": {"cell": {"a": 7.759, "b": 10.573, "c": 7.514}, "sites": [["Bi", "4a", 0.0512, 0, 0], ["Bi", "8c", 0.2344, 0.2649, 0.7602], ["Ti", "4a", 0.5126, 0, 0], ["O", "4b", 0, 0.1411, 0.25], ["O", "4b", 0, 0.5575, 0.25], ["O", "4b", 0, 0.8559, 0.25], ["O", "8c", 0.17, 0.3685, 0.0464], ["O", "8c", 0.2055, 0.3813, 0.4634]], "relaxed_in": "r²SCAN", "starting_structure": "a calculated one from the Alexandria database"}, "ground_state": {"method": "r²SCAN", "program": "dft", "energy_above_hull_meV_per_atom": 68, "magnetic_order": "ferromagnetic", "kind_of_order_is_decided_in_this_method": false}, "notes_on_the_results": {"notes": ["Electrons at 300 K, from the DFT code's levels in HSE06, without spin–orbit coupling, which isn't set up here for magnets. The sums are on a k-mesh of 9,216 points, calculated only where there are carriers. HSE06's levels were found at 747 distinct points, and give a gap of 0.08 eV. Of the electrons, 77% lie in two valleys at the zone-boundary point k = (0.5, 0.5, 0) and 23% in one valley at the zone-boundary point k = (0, 1, 0), 0.04 eV further from the gap.", "Over all their valleys, the conductivity mass is 0.22 mₑ along a, 0.79 along b and 2.29 along c, with a harmonic mean of 0.48. The density-of-states mass is 0.73 mₑ, and so the complexity factor is 1.9, which is that mass over the conductivity mass's harmonic mean in all three directions, both unrounded, to the power 3/2. Among the calculated states within 0.1 eV of the edge and the valleys within 0.2 eV, the next band of its spin lies at least 0.41 eV higher at the same wavevector. At the centre of the edge's valley, the two are 0.70 eV apart.", "HSE06 can misplace one valley against another by 0.1 eV. The assured values, the least that such an error leaves, are 0.62 mₑ for the density-of-states mass and 0.8 for the complexity factor, with no valley beyond 0.2 eV moved towards the edge. Within such an error, in any valley, the conductivity mass is about 0.41 to 0.92 mₑ as the harmonic mean, 0.19 to 0.45 in the lightest direction and 2.17 to 2.33 in the heaviest.", "The electrons' edge is of the minority spin. The density-of-states mass is that of one band with both spins which would hold as many carriers. In these bands the largest site moment is 0.25 μB, against r²SCAN's 0.08 μB. The masses are averaged over any magnetic domains, with the moments held in their order, which a real crystal may have lost at 300 K.", "The least direct gap is only 0.22 eV. Light masses often go nearly as that gap, and then share HSE06's error in it. Their mean at 300 K can be well above the mass at the edge itself.", "Holes at 300 K, from the DFT code's levels in HSE06, without spin–orbit coupling, which isn't set up here for magnets. The sums are on a k-mesh of 6,912 points, calculated only where there are carriers. HSE06's levels were found at 454 distinct points, and give a gap of 0.08 eV. The holes lie in one valley at Γ. Another maximum is 0.14 eV further from the gap, in two valleys at the zone-boundary point k = (0.5, 0.5, 0).", "Over all their valleys, the conductivity mass is 0.30 mₑ along a, 0.84 along b and 1.41 along c, with a harmonic mean of 0.58. The density-of-states mass is 0.42 mₑ, and so the complexity factor is 0.6, which is that mass over the conductivity mass's harmonic mean in all three directions, both unrounded, to the power 3/2. Among the calculated states within 0.1 eV of the edge and the valleys within 0.2 eV, the next band of its spin lies at least 0.82 eV lower at the same wavevector. At the centre of the edge's valley, the two are 1.01 eV apart.", "HSE06 can misplace one valley against another by 0.1 eV. The assured values, the least that such an error leaves, are 0.42 mₑ for the density-of-states mass and 0.6 for the complexity factor, with no valley beyond 0.2 eV moved towards the edge. Within such an error, in any valley, the conductivity mass is about 0.57 to 0.65 mₑ as the harmonic mean, 0.30 to 0.34 in the lightest direction and 1.41 to 1.46 in the heaviest.", "The holes' edge is of the minority spin. The density-of-states mass is that of one band with both spins which would hold as many carriers. In these bands the largest site moment is 0.25 μB, against r²SCAN's 0.08 μB. The masses are averaged over any magnetic domains, with the moments held in their order, which a real crystal may have lost at 300 K.", "HSE06's run for the gap ends with other moments than the ground state's: the net moment per formula unit goes from 0.37 to 1.00 μB.", "The remaining notes are on the crystal's structure and ground state.", "The magnetic order is undecided, since the lowest states are too close to rank with confidence.", "The ground state's Fermi level lies about 0.4 eV below a gap of about 2.1 eV, with 2 holes between them for every 22 atoms."], "on_the_method": {"known_error": "We have no test on magnets or on so narrow a gap, and in our tests on 15 crystals without moments and with gaps over 1 eV, HSE06's electron masses were typically 10% from the measured ones, while holes' are less sure."}}, "run_times": {"this_property": ["HSE06 single point with band energies, 164 runs (22 atoms, 48 k-points, spin-polarised): from 11 min to 31 min (both of those: bands at 8 k-points) on 16 vCPUs, summing to 42 h.", "PBEsol+U single point (22 atoms, 8 k-points, spin-polarised): 17 s on 4 vCPUs (Intel Xeon 6975P-C).", "HSE06 single point (22 atoms, 48 k-points, spin-polarised): 8.7 min on 16 vCPUs (AMD EPYC).", "Together these used 667 vCPU-hours."]}}